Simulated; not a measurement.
{"formula": "Bi4In2S9", "space_group": "P-3c1", "property": "point defect", "of": {"defect": "interstitial Bi"}, "method": {"name": "HSE06 supercell at one k-point, with the atoms held where r²SCAN+rVV10 left them after a search in PBEsol, and corrected for its size", "program": "VASP 6.6.1, with our DFT code for the band gap and the permittivities, and pydefect 0.10.1 for the correction"}, "notes": ["Charges from +3 to +1 were calculated, in a supercell of 90 atoms whose images lie 11.9 Å apart. There, at one mean-value k-point, away from Γ, VASP relaxed 13 defect structures with PBEsol, and then, with r²SCAN+rVV10, the best at each charge that the defect held. A relaxation stops, often at its first step in the second functional, once it is predicted to gain under 4 meV more in the first or 8 meV in the second, and that gain is counted. One that runs out of steps may have up to 50 meV left. The size correction (after Kumagai and Oba) uses a static permittivity of 36 to 42 by axis.", "Only its likeliest places were calculated, so a lower one may have been missed. Only the nearest neighbours are listed, so longer bonds may be left out.", "The remaining notes are on the crystal's structure and ground state.", "The ground state's band edges weren't searched for again with spin–orbit coupling, so its gap with that may be too wide. The ground state's two gaps alone don't show whether spin–orbit coupling has inverted the bands.", "Without spin–orbit coupling, the gap in r²SCAN+rVV10 of a compound of Pb, Bi or Po can be far wider than the real one, as it is in PbTe and Bi₂Te₃.", "With spin–orbit coupling a gap in r²SCAN+rVV10 is usually too narrow, unless the bands are inverted, so it needn't be nearer the real one than the gap without."], "caution": "Some of these results are doubtful; see the notes after them.", "structure": {"cell": {"a": 6.896, "c": 18.559}, "sites": [["Bi", "4d", "1/3", "2/3", 0.02], ["Bi", "4d", "1/3", "2/3", 0.3137], ["In", "4c", 0, 0, 0.1509], ["S", "6f", 0.2833, 0, 0.25], ["S", "12g", 0.0316, 0.348, 0.9142]], "relaxed_in": "r²SCAN+rVV10", "starting_structure": "a calculated one from the Alexandria database"}, "values": {"host_band_gap_eV": 1.26, "stable_charges": null, "transition_levels": [{"charges": "+3/+1", "above_valence_band_eV": 1.06, "below_conduction_band_eV": 0.19}, {"charges": "+1/0", "above_valence_band_eV": null, "below_conduction_band_eV": null}]}, "ground_state": {"method": "r²SCAN+rVV10", "program": "our DFT code", "energy_above_hull_meV_per_atom": 69, "magnetic_order": "none"}, "notes_on_the_results": {"notes": ["VASP then ran HSE06 on three of the defect's structures and on the perfect cell, with the atoms held. Those are the states that were stable in r²SCAN or might become so, and the hybrid hasn't tested any other charge. The valence-band top is the perfect cell's highest level, moved by r²SCAN's step from its k-point to the true top, and the gap of 1.3 eV is HSE06's by our DFT code. These values leave out spin–orbit coupling, which narrows the ground state's gap by 0.34 eV.", "The study in r²SCAN has these doubts. No charge more negative than +1 was calculated. The defect may rearrange again to take more carriers, so which of those are stable isn't known. The hybrid ran only on its structures, so a level beside a charge of 0 isn't settled here either.", "As the Fermi level rises through the gap, the defect's charge seems to go from +3 to +1, then 0. (+3/+1) lies 1.06 eV above the valence-band top and 0.19 eV below the conduction-band bottom. It takes more than one electron at once (negative U), and there the charge +2 lies 0.17 eV higher by a hydrogen-like estimate. (+1/0) is shallow: no supercell had that charge, and a hydrogen-like model with a calculated band mass of 0.27 free-electron masses binds it by under 0.01 eV. No negative state was found to be stable in the gap.", "Counting from the valence-band top, the study from r²SCAN+rVV10's energies, in the same gap, has (+3/+1) at 1.05 eV; (+1/0) shallow, under 0.01 eV from the conduction-band bottom by a hydrogen-like model. Not all of that study's levels are settled.", "At a charge of +3, it has 6 S at 2.60 to 3.16 Å, and 2 In atoms have moved 2.3 to 2.6 Å away from it. At a charge of +1, it has 6 S at 2.76 to 3.12 Å and 1 In at 2.85 Å, and one In atom has moved 0.8 Å away from it.", "No run was made at a charge of 0, so a deeper state there isn't ruled out. No run was made at a negative charge, since the search stops where PBEsol shows no level of the defect's own for more electrons, so such a state isn't ruled out. The search stops at a charge of +3, though the defect has more electrons to lose. So a level may be missing where the Fermi level is low."], "on_the_method": {"known_error": "This sort of defect wasn't checked systematically, but donors' levels deeper than 0.1 eV were 0.3 eV from measured ones on average, and anion vacancies' 0.5 eV."}}, "run_times": {"this_property": ["Our DFT code, r²SCAN single point (30 atoms, 36 k-points): 43 s on 4 vCPUs (Intel Xeon Platinum 8259CL).", "Our DFT code, r²SCAN single point (30 atoms, 72 k-points): 13 s on 16 vCPUs (AMD EPYC).", "Our DFT code, r²SCAN single point with band energies, 2 runs (30 atoms, 36 k-points): 11 s (bands at 4 k-points) and 26 s (bands at 48 k-points) on 16 vCPUs (AMD EPYC).", "Our DFT code, HSE06 single point (30 atoms, 36 k-points): 3.1 min on 32 vCPUs (AMD EPYC).", "Our DFT code, r²SCAN single point with band energies (30 atoms, 36 k-points, bands at 4 k-points): 18 s on 4 vCPUs (AMD EPYC 9R45).", "Our DFT code, r²SCAN DFPT Γ-point phonons, permittivity and Born charges with their ground state (30 atoms, 36 k-points, further k-points of its own for the field's response): 11 s on one H100 GPU.", "pydefect, finite-size charge corrections, 19 runs: 2 to 4 s each on 4 vCPUs, summing to 46 s.", "Its runs, timed or not, include those on the perfect crystal, and the semilocal search for the defect's structures."]}}